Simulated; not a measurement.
{"formula": "Rb3CuSe2", "space_group": "R-3c", "property": "effective masses", "method": {"name": "r²SCAN+rVV10 without spin–orbit coupling or phonons, as the bare bands' conductivity masses, averaged over each edge's carriers at 300 K", "program": "The DFT code and BoltzTraP2 26.3.1", "known_error": "We have no test on bands as narrow as its holes', whose masses depend strongly on the functional, and whose real carriers often hop as small polarons, while in our tests the electrons' masses of 12 semiconductors were 8% off HSE06's."}, "notes": ["A carrier's mass is the harmonic mean over directions.", "The distance to the next band is the least at one k-point, among the states within 0.1 eV of the edge.", "Spin–orbit coupling splits a degenerate valence top, and can make the holes' density-of-states mass lighter.", "The remaining notes are on the crystal's structure and ground state.", "r²SCAN+rVV10 puts Cu's and Ag's filled d levels too high, so such a compound's gap is typically 0.6 to 1.1 eV too narrow, and can close."], "values": {"electron_mass_mₑ": 0.38, "electron_masses_by_direction_mₑ": {"in the ab plane": 0.44, "along c": 0.31}, "electron_density_of_states_mass_mₑ": 0.38, "effective_density_of_conduction_states_at_300_K_per_cm3": 5.9e+18, "conduction_bottom_at": "Γ", "distance_to_the_next_conduction_band_eV": 1.14, "hole_mass_mₑ": 17, "hole_masses_by_direction_mₑ": {"in the ab plane": 19, "along c": 14}, "hole_density_of_states_mass_mₑ": 18, "effective_density_of_valence_states_at_300_K_per_cm3": 2e+21, "valence_top_at": "Γ", "distance_to_the_next_valence_band_eV": 0.0}, "structure": {"cell": {"a": 9.266, "c": 17.988}, "sites": [["Rb", "18e", 0.2837, 0, 0.25], ["Cu", "6b", 0, 0, 0], ["Se", "12c", 0, 0, 0.1245]], "relaxed_in": "r²SCAN+rVV10", "starting_structure": "a calculated one from the Open Quantum Materials Database"}, "ground_state": {"method": "r²SCAN+rVV10", "program": "dft", "energy_above_hull_meV_per_atom": 0, "magnetic_order": "none"}, "notes_on_the_results": {"notes": ["Two bands meet at the valence top, to within 5 meV."]}, "run_times": {"this_property": ["r²SCAN+rVV10 single point with band energies (12 atoms, 3×3×3 k-mesh, bands at 19 k-points): 19 s on 4 vCPUs (Intel Xeon).", "r²SCAN+rVV10 single point with band energies, 5 runs (12 atoms, 3×3×3 k-mesh): from 5 s (bands at 34 k-points) to 28 s (bands at 320 k-points) on 16 vCPUs, summing to 89 s.", "BoltzTraP2, band interpolation and Boltzmann transport (12 atoms, 5 bands, 263 irreducible k-points): 7 s on 4 vCPUs (AMD EPYC).", "Together these used 25 vCPU-minutes."]}}